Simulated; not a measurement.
{"formula": "Cu5Si2Se7", "space_group": "C2", "property": "electric field gradients and quadrupole couplings", "method": {"name": "r²SCAN", "program": "dft", "known_error": "In our tests on 74 crystals, 83 quadrupole couplings of various elements lay typically 10% from the measured ones, and within 25% four times in five, though small ones can be far off."}, "notes": ["The gradients are for atoms at rest. Vzz is the tensor's principal value of largest size. A coupling is the size of eQVzz/h, for the isotope's tabulated quadrupole moment Q (Stone, IAEA, INDC(NDS)-0833, 2021). A site's number counts its element's sites in the structure's order."], "caution": "Some of these results are doubtful; see the notes after them.", "structure": {"cell": {"a": 12.173, "b": 5.563, "c": 8.602, "beta": 98.47}, "sites": [["Cu", "2a", 0, 0, 0], ["Cu", "4c", 0.1422, 0.0184, 0.4336], ["Cu", "4c", 0.2109, 0.5086, 0.1412], ["Si", "4c", 0.0733, 0.4949, 0.7181], ["Se", "2b", 0, 0.7447, 0.5], ["Se", "4c", 0.0677, 0.2609, 0.216], ["Se", "4c", 0.1424, 0.7506, 0.9185], ["Se", "4c", 0.2154, 0.2705, 0.6473]], "relaxed_in": "r²SCAN", "starting_structure": "a guess, made by putting other elements into another crystal's structure, and relaxing or resizing it with learned potentials"}, "values": {"sites": {"Cu1": {"Vzz_1e21_V_per_m2": 1.8, "asymmetry": 0.02, "Vzz_axis": "at 54° to its shortest bond (to Se)", "isotope": "63Cu", "quadrupole_coupling_size_MHz": 9.58, "highest_NQR_line_MHz": 4.79}, "Cu2": {"Vzz_1e21_V_per_m2": -0.51, "asymmetry": 0.83, "Vzz_axis": "at 48° to its shortest bond (to Se)", "isotope": "63Cu", "quadrupole_coupling_size_MHz": 2.72, "highest_NQR_line_MHz": 1.51}, "Cu3": {"Vzz_1e21_V_per_m2": -1.16, "asymmetry": 0.21, "Vzz_axis": "at 55° to its shortest bond (to Se)", "isotope": "63Cu", "quadrupole_coupling_size_MHz": 6.18, "highest_NQR_line_MHz": 3.11}, "Si": {"Vzz_1e21_V_per_m2": 2.26, "asymmetry": 0.12}, "Se1": {"Vzz_1e21_V_per_m2": -25.3, "asymmetry": 0.69}, "Se2": {"Vzz_1e21_V_per_m2": 24.4, "asymmetry": 0.07}, "Se3": {"Vzz_1e21_V_per_m2": 25.3, "asymmetry": 0.07}, "Se4": {"Vzz_1e21_V_per_m2": 24.3, "asymmetry": 0.14}}}, "ground_state": {"method": "r²SCAN", "program": "dft", "energy_above_hull_meV_per_atom": 1, "magnetic_order": "none"}, "notes_on_the_results": {"notes": ["At Cu1, a coarser mesh of k-points changes the gradient by 6%.", "At Cu2, a coarser mesh of k-points changes the gradient by 13%.", "At Cu3, a coarser mesh of k-points changes the gradient by 12%.", "By Löwdin's projections, Cu1's d orbitals hold 9.77 electrons, and dxy + dx²−y² − (dxz + dyz)/2 − dz² is −0.02, with z along the axis of Vzz; Cu2's d orbitals hold 9.79 electrons, and dxy + dx²−y² − (dxz + dyz)/2 − dz² is +0.01, with z along the axis of Vzz; Cu3's d orbitals hold 9.78 electrons, and dxy + dx²−y² − (dxz + dyz)/2 − dz² is −0.01, with z along the axis of Vzz. These counts move charge from anions to cations, so they compare only between sites with like neighbours, and to about 0.03 electron. A positive imbalance makes Vzz more positive, but uneven p orbitals, which aren't counted, often outweigh it.", "At Si, Se1, Se2, Se3 and Se4, a coarser mesh of k-points may change the gradient by up to a quarter, or by 0.04 × 10²¹ V/m² where it is small.", "Where the asymmetry is near 1, Vzz's sign and axis say little."]}, "run_times": {"this_property": ["r²SCAN single point with electric field gradients, 2 runs (14 atoms): 36 s (360 k-points) and 54 s (768 k-points) on 16 vCPUs (AMD EPYC).", "r²SCAN single point (14 atoms, 360 k-points): 52 s on 16 vCPUs (AMD EPYC).", "Together these used 38 vCPU-minutes."]}}